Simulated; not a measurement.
{"formula": "BaNi3Zn2", "space_group": "P6/mmm", "property": "optical response and colour of a metal", "method": {"name": "r²SCAN", "program": "dft", "known_error": "In our tests on 21 metals, its reflectance near 633 nm missed the measured one by 4 percentage points in the median, but by 19 to 28 in copper, TiN and AuAl₂, and in an earlier test by 38 in VN."}, "notes": ["The spectrum is that of independent particles, without local fields or spin–orbit coupling. The free electrons' damping isn't calculated, but taken as 0.1 eV. The transitions between bands are smeared by 0.1 eV, and their lifetimes, which would smooth peaks and dips, are left out.", "A reflectance is a flat surface's at normal incidence, and the colour is that of its mirror reflection in daylight. They and ε are means over polarisations. The film is free-standing and has that mean ε, and the sunlight is AM1.5G. The sphere is far smaller than the wavelength, and a value for a range is a mean over photon energy.", "The lowest plasmon is taken as the first energy at which ε₁ rises through zero with an ε₂ under 2, or under 5 if that zero is sharp. The strongest peak of energy loss can lie far higher. Over 8 eV ε₁ often grazes zero, so the plasmon can be many eV wide, and another zero could have counted. Its energy hasn't been tested against measurement."], "structure": {"cell": {"a": 5.422, "c": 3.816}, "sites": [["Ba", "1a", 0, 0, 0], ["Ni", "3g", 0.5, 0, 0.5], ["Zn", "2c", "1/3", "2/3", 0]], "relaxed_in": "r²SCAN", "starting_structure": "a calculated one from the Alexandria database"}, "values": {"unscreened_plasma_energy_of_free_electrons_eV": 4.44, "least_unscreened_plasma_energy_over_polarisations_eV": 3.1, "polarisation_of_plasmon_and_onset": "along c", "lowest_plasmon_eV": 10.25, "interband_onset_eV": null, "reflectance_percent": {"450 nm": 47, "550 nm": 52, "633 nm": 59, "650 nm": 60}, "permittivity_at_633_nm": {"ε1": -5.2, "ε2": 14}, "interband_ε2": {"0.5 eV": 36, "0.75 eV": 29, "1 eV": 34, "1.25 eV": 32, "1.5 eV": 22, "2 eV": 13, "3 eV": 12, "5 eV": 6.5}, "plasmonic_quality_−ε1/ε2_at_633_nm": 0.37, "colour_CIELAB": {"L*": 78, "a*": 4, "b*": 6, "C*": 7}, "sunlight_absorbed_by_an_opaque_piece_percent": 41, "daylight_through_a_10_nm_film_percent": 34, "width_of_hyperbolic_range_eV": 0.0, "absorption_of_a_small_sphere_in_water_um2_per_um3": {"400 to 700 nm": 20, "700 to 1350 nm": 5.1}, "mean_interband_ε2_from_800_to_2500_nm": 31}, "ground_state": {"method": "r²SCAN", "program": "dft", "energy_above_hull_meV_per_atom": 70, "magnetic_order": "none"}, "notes_on_the_results": {"notes": ["The free electrons' plasma energy is 4.44 eV (3.1 across c and 6.3 along c). The plasmon is given for light polarised along c, where the crystal conducts best. That polarisation's ε₁ first rises through zero at 3.24 eV, but with an ε₂ of 9.4 that is too damped to count as a plasmon. The lowest zero that is sharp, or has little loss, is the plasmon at 10.25 eV.", "For light polarised along c, the ε₂ of the transitions between bands is already over 1 at 0.3 eV, the lowest energy that is looked at, so no onset is given. A clear window, in which it stays under 1 just above the plasmon, is looked for only where the plasmon lies under 5 eV.", "At 633 nm, by axis, ε is −0.52 + 16i across c and −14 + 10i along c. Depending on the polarisation, it reflects 51% across c and 76% along c, a contrast of 26 points by the unrounded values.", "The absorption of a small sphere of it in water has no strong, clear peak between 0.5 and 5 eV, but rises to 88 μm² per μm³ by 5 eV. The sphere's plasmon needs ε₁ near −3.5 and a small ε₂.", "From 0.48 eV to 1.12 eV, ε₁ is negative for one polarisation and positive for another, and that is the widest of several such stretches. But to count as hyperbolic it has to be larger in size than ε₂ in both, and no such range is 0.05 eV wide. Within that stretch it comes nearest at 0.80 eV, where ε is 15 + 35i across c and −54 + 26i along c."]}, "run_times": {"this_property": ["r²SCAN single point with independent-particle optics (6 atoms, 768 k-points, 96 bands, k·p interpolation between the k-points): 71 s on 4 vCPUs (AMD EPYC)."]}}